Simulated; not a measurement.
{"formula": "Gd5V2O12", "space_group": "C2", "property": "band gap and magnetic moments under pressure", "method": {"name": "r²SCAN+U (U = 1 eV on V), from cells of slightly less and more volume with the shape and atoms relaxed, at 0 K", "program": "dft", "known_error": "In our tests of r²SCAN on nine mostly stiff crystals without moments, the gap's dE/d ln V was on average 1.0 eV from the measured one and its dE/dP 7 meV per GPa, though a soft crystal's error per GPa can be many times that, and those tests say nothing of a magnet's slopes."}, "notes": ["The remaining notes are on the crystal's structure and ground state.", "In our tests on oxides, the gap in r²SCAN with a U missed measured ones by 0.5 eV on average, and was about as often too wide as too narrow.", "r²SCAN+U can choose the wrong magnetic order, or give one to a crystal that really has none."], "caution": "Some of these results are doubtful; see the notes after them.", "structure": {"cell": {"a": 12.257, "b": 5.861, "c": 7.372, "beta": 107.47}, "sites": [["Gd", "2a", 0, 0, 0], ["Gd", "4c", 0.1906, 0.5014, 0.3321], ["Gd", "4c", 0.1925, 0.5026, 0.8575], ["V", "2b", 0, 0.2664, 0.5], ["V", "2b", 0, 0.793, 0.5], ["O", "4c", 0.0003, 0.5059, 0.3245], ["O", "4c", 0.0011, 0.9885, 0.6803], ["O", "4c", 0.1535, 0.251, 0.0773], ["O", "4c", 0.1544, 0.7509, 0.078], ["O", "4c", 0.1563, 0.7408, 0.577], ["O", "4c", 0.1563, 0.2549, 0.5768]], "relaxed_in": "r²SCAN+U (U = 1 eV on V)", "starting_structure": "a guess, made by putting other elements into another crystal's structure, and relaxing or resizing it with learned potentials"}, "values": {"gap_slope_with_pressure_meV_per_GPa": -15.0, "gap_slope_with_log_volume_eV": 2.29, "least_direct_gap_slope_with_log_volume_eV": null, "log_moment_slope_with_log_volume": 0.02, "hydrostatic_bulk_modulus_GPa": 153}, "ground_state": {"method": "r²SCAN+U", "program": "dft", "energy_above_hull_meV_per_atom": 8, "band_gap_eV": 1.33, "magnetic_order": "ferrimagnetic", "kind_of_order_is_decided_in_this_method": false}, "notes_on_the_results": {"notes": ["With 2% less and more volume (steps of 0.02 in ln V), and the shape and atoms relaxed, in the same magnetic order, the pressure changes by +3.20 and −2.91 GPa, which is a bulk modulus of 153 GPa. Each 1% of volume changes a by 0.23%, b by 0.40% and c by 0.39%, and the angles too.", "The r²SCAN+U gap changes by −48 meV when squeezed and by +44 meV when stretched, so dE/d ln V is 2.29 eV and dE/dP is −15.0 meV per GPa.", "The least direct gap changes by −34 meV when squeezed and by +25 meV when stretched. Those make no single slope. The squeezed side alone gives a dE/d ln V of 1.69 eV and the stretched side 1.27, and neither counts as a result.", "The integral of the spin density's size, which is 1.92 μB per atom, changes by −0.04% when squeezed and by +0.04% when stretched, so d ln m/d ln V is 0.02. The net moment doesn't change.", "The remaining notes are on the crystal's structure and ground state.", "The magnetic order is undecided, since the lowest states are too close to rank with confidence."]}, "run_times": {"this_property": ["r²SCAN+U relaxation in a fixed cell, 7 runs (19 atoms, 180 k-points, spin-polarised): from 71 s (4 steps) to 2.6 min (7 steps) on 16 vCPUs (AMD EPYC), summing to 13 min.", "r²SCAN+U single point with band energies, 3 runs (19 atoms, 180 k-points, spin-polarised): from 45 s (bands at 45 k-points) to 55 s (bands at 50 k-points) on 16 vCPUs, summing to 2.5 min.", "Together these used 4.2 vCPU-hours."]}}